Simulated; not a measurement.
{"formula": "CdGaSbSe", "space_group": "R3m", "property": "point defect", "of": {"defect": "Se on Sb's site"}, "method": {"name": "r²SCAN+rVV10 supercell at one k-point, searched from several starting structures in PBEsol, corrected for its size, and set against HSE06's band edges", "program": "VASP 6.6.1, with our DFT code for the band edges and the permittivity, and pydefect 0.10.1 for the correction"}, "notes": ["Charges from +1 to −1 were calculated, in a supercell of 48 atoms whose images lie 11.4 Å apart. There, at one mean-value k-point, away from Γ, VASP relaxed eleven defect structures with PBEsol, and then, with r²SCAN+rVV10, the best at each charge that the defect held. A relaxation stops, often at its first step in the second functional, once it is predicted to gain under 4 meV more in the first or 8 meV in the second, and that gain is counted. One that runs out of steps may have up to 50 meV left. The size correction (after Kumagai and Oba) uses a static permittivity of 12.5 to 12.9 by axis.", "Only the nearest neighbours are listed, so longer bonds may be left out.", "The remaining notes are on the crystal's structure and ground state.", "Without spin–orbit coupling, a narrow gap in r²SCAN+rVV10 of a compound of Sb, Te, Hg or Tl can be too wide as well as too narrow.", "With spin–orbit coupling a gap in r²SCAN+rVV10 is usually too narrow, so it needn't be nearer the real one than the gap without."], "caution": "Some of these results are doubtful; see the notes after them.", "structure": {"cell": {"a": 4.305, "c": 21.238}, "sites": [["Cd", "3a", 0, 0, 0], ["Ga", "3a", 0, 0, 0.4956], ["Sb", "3a", 0, 0, 0.8692], ["Se", "3a", 0, 0, 0.3799]], "relaxed_in": "r²SCAN+rVV10", "starting_structure": "a guess, made by putting other elements into a structure that a learned potential had relaxed, and scaling its cell"}, "values": {"host_band_gap_eV": 0.97, "stable_charges": [1, 0], "transition_levels": [{"charges": "+1/0", "above_valence_band_eV": 0.96, "below_conduction_band_eV": 0.01, "kind": "shallow donor"}], "formation_energy_with_fermi_level_at_valence_band_top_eV": {"+1": 0.07, "0": 1.02}, "formation_energy_with_fermi_level_in_mid_gap_eV": 0.55, "growth_for_these_energies": {"favours_the_defect": "most", "chemical_potentials_from_elements_at_0_K_eV": {"Se": -0.97, "Sb": -0.04}, "in_equilibrium_with": ["the phases into which the crystal would decompose, in its place", "solid GaSb from the Materials Project", "solid GaSe from the Materials Project"]}, "opposite_growth": {"chemical_potentials_from_elements_at_0_K_eV": {"Se": -1.29, "Sb": 0.0}, "in_equilibrium_with": ["the phases into which the crystal would decompose, in its place", "solid CdSe from the Materials Project", "solid CdSb from the Materials Project"], "adds_to_formation_energy_eV": 0.35}}, "ground_state": {"method": "r²SCAN+rVV10", "program": "our DFT code", "energy_above_hull_meV_per_atom": 13, "magnetic_order": "none"}, "notes_on_the_results": {"notes": ["Aligned by the mean electrostatic potential, HSE06's valence-band top lies 0.16 eV below r²SCAN+rVV10's, and its conduction-band bottom 0.22 eV above r²SCAN+rVV10's, whose gap is 0.59 eV with the supercell's settings. These values leave out spin–orbit coupling, which narrows the ground state's gap by 0.20 eV. Unless it is said below, a deep level stays put while those edges move, so its depth changes by that edge's shift.", "The level (+1/0) is shallow: no deeper state of its electron was found by a search that began in PBEsol, and a hydrogen-like model with a calculated band mass of 0.088 free-electron masses binds it by under 0.01 eV.", "At a charge of +1, it has 3 Ga at 2.59 Å and 1 Cd at 2.79 Å, where Sb had 3 Ga at 2.63 Å and 1 Cd at 2.78 Å.", "These energies put the crystal 13 meV per atom above its competing phases of other formulas, which is within the functional's error, so it is taken as level with them, which narrows the chemical potentials' range or fixes them.", "At a charge of −1 the extra electrons spread widely from each of the search's usual starting structures that settled in PBEsol, whose conduction band lies too low. So four distorted starting structures were relaxed again at a k-point where that band lies 0.28 eV higher. The lowest structure that kept those electrons localised was relaxed in r²SCAN+rVV10 at the usual k-point, and kept them there too.", "With the Fermi level at the valence-band top, the formation energy is 3.15 eV at a charge of −1. By these runs that charge is never stable, and in a larger cell the defect may not keep it."], "on_the_method": {"known_error": "This sort of defect wasn't checked systematically, but donors' levels deeper than 0.1 eV were 0.4 eV from measured ones on average, and anion vacancies' 0.6 eV; formation energies were 0.5 eV off for Schottky and Frenkel pairs, nearly all in halides, and a like calculation of neutral oxygen vacancies was 0.8 eV off."}}, "run_times": {"this_property": ["Our DFT code, r²SCAN single point, 2 runs (4 atoms): 6 s (108 k-points) and 8 s (392 k-points) on 4 vCPUs (AMD EPYC).", "Our DFT code, r²SCAN single point with band energies, 4 runs (4 atoms, 196 k-points): from 7 s (bands at 21 k-points) to 24 s (bands at 150 k-points) on 4 vCPUs (AMD EPYC), summing to 47 s.", "Our DFT code, HSE06 single point with band energies (4 atoms, 196 k-points, bands at 3 k-points): 65 s on 16 vCPUs (AMD EPYC).", "Our DFT code, r²SCAN single point with band energies (4 atoms, 196 k-points, bands at 4 k-points): 8 s on 4 vCPUs (AMD EPYC).", "Our DFT code, r²SCAN DFPT Γ-point phonons, permittivity and Born charges with their ground state (4 atoms, 392 k-points, further k-points of its own for the field's response): 49 s on 16 vCPUs (AMD EPYC).", "pydefect, finite-size charge corrections, 11 runs: 2 to 3 s each on 4 vCPUs, summing to 25 s.", "Its runs, timed or not, include those on the perfect crystal, and any on an element, but not those behind its hull of competing phases."]}}